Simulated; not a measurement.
{"film": "amorphous InGaZnO₄ of low density (5.24 g/cm³)", "defect": "an oxygen vacancy", "method": "Plane-wave PAW DFT in VASP 6.6.1, with the potentials In_d, Ga_d_GW, Zn, O and H, at 450 eV, in a periodic amorphous cell of about 72 metal atoms, made self-consistent at the one k-point (¼, ¼, ¼). Each run begins with a rough one in PBEsol, which in a charged cell gives a BRMIX warning, as it starts from neutral atoms. Every run is a single point at a structure that r²SCAN relaxed in our DFT code, in a cell that a learned potential had quenched. A defect's structure is a minimum from a search about one site. It needn't be the lowest there, nor its charge the stable one. The cell has one defect for about 100 O, and a uniform background cancels any charge. Its O are matched to the perfect film's by the least movement, which also names any vacant site, and a distance from the defect is from the nearest of that site and its H. r²SCAN and LAK are meta-GGAs, and HSE06 is a screened hybrid. A shift is a core electron's binding energy, as XPS sees it, less its element's mean in the perfect cell. An initial-state shift has no hole, and is that of the depth of r²SCAN's 1s level, for the metals too. A shift with the hole comes from the cost in total energy of taking an electron from one atom's O 1s, In 3d, Ga 2p or Zn 2p shell and out of the cell, while the valence electrons relax, without spin, and the atoms and the other core electrons are held. That cost less the 1s level's depth is set against its mean over eight O, or two atoms of that metal, drawn at random from the perfect cell, and the difference is added to the initial-state shift. A defect's cell is aligned with the perfect one on the levels of the half of the atoms that lie furthest from the defect. The atoms described are any hydroxyl's O, the nearest metal to any H on metal and, where electrons are trapped, the nearby metal or pair of metals whose spheres gain most s electrons in r²SCAN. Beside an H, those must also match the metals that hold the electrons in our DFT code. If that leaves no O or no metal, the most changed one is added, which is that within 4 Å whose 1s level the defect moves most, up or down. In, Ga and Zn count as bonded to O within 2.65, 2.35 and 2.5 Å, and to H within 2.45, 2.2 and 2.25, and H to O within 1.3.", "film's_making": "The film is modelled by 8 cubic, periodic and stoichiometric cells of 168 atoms, with no surface and no hydrogen of their own. A learned potential cooled each from a melt, at 10 K/ps from 1,900 to 700 K, in a swollen box that it then released, which left it less dense, with wider voids. r²SCAN relaxed the cells to zero pressure, though a cube keeps a shear stress of about 1 GPa, and aged them: it put a vacancy (neutral, and +2) or a proton at each O, or a hydride beside each metal atom, relaxed, undid that and relaxed again, and kept any form that was over 0.04 eV lower with no O–O or metal–metal bond. A wider search can still find lower ones. A sputtered or ALD film isn't made so, and its structure may differ.", "known_errors": "An initial-state shift can have the wrong sign beside a defect: in our first 450 or so defects, r²SCAN's hole added 0.4 to 1.0 eV at a hydroxyl, and took 0.3 to 1.0 eV from a metal with trapped electrons, 0.2 ± 0.1 from a hydride's metal and 0.1 ± 0.2 from an O beside a vacancy. Beside a charged defect that was alone, with no free carriers, the shifts would be roughly 0.2 eV higher for each positive charge and lower for each negative one, which can be 100% of them, and that isn't added. The few drawn atoms leave the zero of the shifts with a hole unsure by about 0.04 eV, or 8% of a shift of 0.5 eV. In five defects' cells, a cutoff of 600 eV or four k-points moved r²SCAN's shifts by at most 0.01 eV, or 2% of their mean size. Between gases, such shifts were within about 5% of those of PySCF with all electrons, though each metal had only two or three gases. No larger cell was tried, and no second code has repeated a film.", "lab_check": "Against hydroxyls' measured O 1s shifts in eight crystalline hydroxides and oxyhydroxides, r²SCAN's were 14% (0.16 eV) off on average, mostly too small, which passes our bar of 25%. LAK's and HSE06's were 12% off. In amorphous InGaZnO₄, ZnGa₂O₄ and ZnAl₂O₄, seven separations of O 1s from a metal's line, less the same in that metal's own oxide, were 92% (0.23 eV) off in r²SCAN, which misses that bar, though the sources themselves scatter by 0.1 to 0.3 eV. The shifts of metal–metal bonds in GaSe and InSe had the right sign and were 33% too small, but are too few for a test. No shift at a vacancy or a hydride was checked.", "series": "XPS shifts: oxygen vacancies in amorphous InGaZnO₄ of low density (5.24 g/cm³)", "cell": {"name": "cell 1, site 110", "atoms_with_no_defect": "In24 Ga24 Zn24 O96", "side_Å": 13.43, "film's_density_g/cm³": 5.24}, "charge": "0", "metals_about_the_vacant_site_in_the_perfect_film": "InGaZn", "atoms_within_4_Å_of_the_defect_or_described_below,_by_their_numbers_in_this_cell,_xyz_in_Å": "the vacant site: 0.00 0.00 0.00; Ga 29: 0.75 -0.92 0.68; Zn 63: -0.92 -0.96 -1.15; In 14: 0.23 2.02 0.79; O 126: 1.91 0.67 0.81; O 120: -1.30 2.13 -0.58; O 138: 0.34 -1.45 2.41; Zn 71: -2.75 1.14 0.17; O 149: 2.06 -2.25 0.35; O 143: -2.93 -0.77 -0.52; O 107: 0.05 1.44 2.77; O 142: 0.10 -2.64 -1.87; O 147: -1.44 -0.59 -3.01; O 72: -2.67 0.66 2.02; In 16: -1.16 -0.36 3.30; In 2: 3.44 1.53 -0.35; Ga 34: 1.70 -3.18 -1.19; O 100: 1.19 3.68 0.14", "atoms": [{"line": "O 1s of atom 138", "is": "the most changed O within 4 Å", "neighbours_(and_how_many_O_each_metal_has)": "Ga at 1.86 Å (3 O), Zn at 1.87 Å (4 O), In at 2.06 Å (6 O)", "from_the_defect_Å": 2.84, "in_the_perfect_film": "Ga at 1.81 Å (4 O), Zn at 1.86 Å (4 O), In at 2.07 Å (6 O)", "moved_from_there_Å": 0.25, "initial-state_shift_in_r²SCAN_eV": -0.42, "of_which_the_change_from_the_perfect_film_eV": -0.25, "shift_with_the_hole_eV": {"r²SCAN": -0.42, "LAK": -0.43, "HSE06": -0.46}}, {"line": "Ga 2p of atom 29", "is": "a metal with a share of the trapped electrons", "neighbours": "O at 1.86, 1.89 and 1.97 Å; nearest metal Zn at 2.49 Å", "from_the_defect_Å": 1.37, "in_the_perfect_film": "O at 1.81, 1.82, 1.86 and 1.89 Å; nearest metal In at 2.90 Å", "moved_from_there_Å": 0.59, "s_electrons_gained_in_r²SCAN": 0.1, "initial-state_shift_in_r²SCAN_eV": -0.09, "of_which_the_change_from_the_perfect_film_eV": 0.15, "shift_with_the_hole_eV": {"r²SCAN": -0.61, "LAK": -0.61, "HSE06": -0.7}}, {"line": "Zn 2p of atom 63", "is": "a metal with a share of the trapped electrons", "neighbours": "O at 1.97, 2.09 and 2.11 Å; nearest metal Ga at 2.49 Å", "from_the_defect_Å": 1.76, "in_the_perfect_film": "O at 1.90, 1.92, 2.03 and 2.05 Å; nearest metal In at 3.13 Å", "moved_from_there_Å": 0.18, "s_electrons_gained_in_r²SCAN": 0.07, "initial-state_shift_in_r²SCAN_eV": 0.48, "of_which_the_change_from_the_perfect_film_eV": 0.72, "shift_with_the_hole_eV": {"r²SCAN": -0.14, "LAK": -0.14, "HSE06": -0.23}}], "other_atoms_within_4_Å": {"columns": "the atom (and its neighbours), its distance from the defect in Å, its initial-state shift in r²SCAN, and the change in that from the perfect film, in eV", "rows": ["In 14 (4 O) 2.18 0.21 0.13", "O 126 (In2Ga) 2.18 0.03 0.10", "O 120 (In2Zn) 2.56 0.15 0.14", "Zn 71 (4 O) 2.98 0.29 -0.11", "O 149 (InGa2) 3.07 0.10 0.03", "O 143 (InZn3) 3.08 0.16 -0.10", "O 107 (In2Ga) 3.13 -0.14 -0.01", "O 142 (InGaZn) 3.24 -0.38 -0.22", "O 147 (In2Zn2) 3.39 -0.31 0.01", "O 72 (In3Zn) 3.41 0.05 0.06", "In 16 (6 O) 3.52 -0.27 -0.05", "In 2 (4 O, was 5 O) 3.78 0.21 0.19", "Ga 34 (4 O) 3.79 -0.06 -0.17", "O 100 (InZn3, was In2Zn2) 3.87 -0.33 -0.21"]}, "initial-state_shifts_in_r²SCAN_of_the_cell's_95_O": {"mean_change_from_the_perfect_film_of_the_10_within_4_Å_eV": -0.05, "greatest_eV": {"here": 0.75, "at_the_same_sites_in_the_perfect_film": 0.74}, "number_over_+0.8_eV": {"here": 0, "at_the_same_sites_in_the_perfect_film": 0}}, "mean_seconds_for_one_hole_on_16_vCPUs,_with_the_last_two_starting_from_r²SCAN's_orbitals": {"the start in PBEsol": 276, "r²SCAN": 478, "LAK": 561, "HSE06": 2595}, "run_times": ["r²SCAN ground state, with core levels and field gradients, in VASP, 2 runs (167 to 168 atoms): 771 to 1,159 s each on 16 vCPUs (AMD EPYC, Intel Xeon).", "single points with a core hole in r²SCAN, then LAK, then HSE06, in VASP, 3 runs (167 atoms): 3,212 to 4,494 s each on 16 vCPUs (AMD EPYC).", "LAK ground state, with core levels and field gradients, in VASP (167 atoms): 1,211 s on 16 vCPUs (Intel Xeon).", "HSE06 ground state, with core levels and field gradients, in VASP (167 atoms): 3,802 s on 16 vCPUs (AMD EPYC)."]}